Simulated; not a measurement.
{"fragment": "SiH2Cl", "formula": "SiH2Cl", "covered_by": "CO*, 12 in the cell, or 9.7 a nm²", "face": "tetragonal MoSi₂(112)", "about": "Part of a network of reactions for the thermal atomic layer deposition of MoSi2 on itself. The slab was cut from the crystal at rev-vdW-DF2's lattice (a = 3.215, c = 7.867 Å), and is 8.3 Å thick, with its lowest 57% of atoms held and Si outermost. In rev-vdW-DF2 it had the lowest surface energy of 19 endings of 9 low-index faces that aren't polar, each in its smallest cell, at chemical potentials midway between those of the film's equilibria with its two neighbouring solids. In rev-vdW-DF2's tests of this slab with Cl, CO and an adatom, a finer k-mesh than the energies' moved an energy of adsorption by up to 0.02 eV (1.8%), a wider cell (where the site was the same) by 0.03 eV (2.3%), and more held layers by 0.09 eV (7.4%), where the percentages are of those energies' mean size. Its outer atoms shift off their symmetric places, in patterns that lie within 0.02 eV a cell of one another. The film is taken to be this form of the crystal, though it may grow in another, or be amorphous.", "method": "Plane-wave PAW DFT in our DFT code. rev-vdW-DF2 made the structures and vibrations, from starts that learned potentials proposed, and r²SCAN+rVV10, optB88-vdW and RPBE are single points on those structures. optB88-vdW is close kin to rev-vdW-DF2, so their agreement shows little. RPBE has no dispersion, so it binds large fragments too weakly, to the slab and to each other. A star marks what is adsorbed. Energies are electronic, with no zero-point energy unless they say so. PET-MAD ran with D3 dispersion. The slab is Mo24Si60, with its lowest 48 atoms held, in a cell of 1.24 nm² by 25 Å, with a dipole correction. Its k-mesh is 2×2 shifted for structures and 3×3 for energies, which are extrapolated from a Gaussian smearing of 0.2 eV. Each energy had a search for lower electronic states. rev-vdW-DF2's also tested for a magnet, and the other methods have spin only where it found one. In a bond or a structure the slab's atoms are marked (s) and the layer's (l), and z is from the slab's highest atom under the layer alone. Atoms count as bonded within 1.22 times the sum of their covalent radii plus 0.1 Å, and hollows of different stacking aren't told apart. Wavenumbers are with the slab held still, so by the reduced mass the stretch of a bond to one of its atoms is too low, by up to about half where that atom is much the lighter. The layer is held still too, so the stretch of a heavy atom's bond to one of its light atoms can be several times too low. The layer's copies are spectators, and whatever the equation names is added to them. Every structure has that same count, which stay whole on the slab but are arranged anew, and its energy is taken against the layer alone, as its own search arranged it, which needn't be the lowest way. What is added can squeeze the spectators into the rest of a small cell, which can cost more than on a wide face at this coverage. Only a metal atom that is added, bare or in a complex, may bond to spectators, and not if one of its ligands is their like. Any other bond to one counts as another species, and so as another step. Whether such a layer would form, or last at a process's temperature, isn't tested here.", "the_layer_alone_in_rev-vdW-DF2": {"copies_by_their_bonds": {"C to 2 Si": 5, "C to 1 Mo": 3, "C to 1 Mo and 1 Si": 2, "C to 2 Si; O to 1 Si": 1, "C to 1 Si": 1}, "it_rebuilds_the_face": "It moves atoms of the slab by up to about 1.7 Å."}, "known_errors": ["Against 9 binding energies of H, O and small molecules on Ru, Rh and Ir, derived from measurements, the mean absolute error was 0.33 eV (29% of the mean size) in rev-vdW-DF2, 0.49 (43%) in r²SCAN+rVV10, 0.33 (29%) in optB88-vdW and 0.29 (25%) in RPBE. In rev-vdW-DF2, all of them were too strong. RPBE's error is mostly that of NH₃ and two alkanes, which it binds too weakly or not at all. In rev-vdW-DF2, 7 differences between them of over 0.2 eV (0.61 on average) were 25% off, and 100% had the right sign. So rev-vdW-DF2 missed our pass mark (0.2 eV and 25%, with differences under 50% off and 85% right in sign). Trends between faces are barely tested. No measured case had a halogen, a precursor or a large ligand, or was on Mo or a compound.", "That check is of clean faces. Among spectators only two values were checked, water's binding among O on Ru and CO's barrier to burning among O on Rh (with 0.44 of a layer, against the measured 0.5), and the mean absolute error was 0.18 eV (20% of the mean size) in rev-vdW-DF2, 0.33 (37%) in r²SCAN+rVV10, 0.18 (21%) in optB88-vdW and 0.27 (30%) in RPBE. These are too few for a pass.", "A lower arrangement may exist. A fragment that is no step's reactant has seldom had such a start.", "Of 161 random states and tops on covered faces, a search twice as long from another seed found one lower by over 0.1 eV for 29 (18%), by 1.12 eV at most, and only a higher one for 25. It found one for 1 of the 2 that had none.", "In 14 random cases with no spin in the narrower cells, VASP's r²SCAN+rVV10 gave the saddles' heights over their two ends within 0.008 eV of this program's on average (1.0% of their mean size), and 0.04 eV at worst."], "search": "The learned potential PET-MAD relaxed 124 starts, and then 64 changes to the lowest. Some were set aside, as it bonded to a spectator (27 starts); two spectators came within bonding distance (24 starts); it broke up (4 starts); a spectator rose out of contact with the slab (2 starts); one of the slab's atoms left its site (1 start). Another learned potential relaxed the lowest again. DFT relaxed 5 of the proposed structures.", "reaction": "SiH4(g) + HCl(g) → SiH2Cl* + 1.5 H2(g)", "its_energy_eV": {"clean": {"rev-vdW-DF2": -1.66, "r²SCAN+rVV10": -1.76, "optB88-vdW": -1.73, "RPBE": -1.16}}, "in_rev-vdW-DF2": {"bonded": "Si to 1 Si", "bonded_on_the_clean_face": "Si to 1 Si", "bonds_to_the_slab_Å": {"Si1–Si(s)": [2.38]}, "own_bonds_Å": {"Si1–H2": 1.49, "Si1–H3": 1.49, "Si1–Cl4": 2.1}, "bader_charge_e": 0.06, "bader_charges_e": {"Si1": 2.01, "H2": -0.6, "H3": -0.62, "Cl4": -0.72}, "work_function_eV": {"the_layer_alone": 5.77, "with_it": 5.49}, "wavenumbers_cm-1": "68 81 114 135 281 437 483 691 773 887 2156 2193", "to_the_nearest_spectators_Å": ["Si1–O(l) 2.85", "Cl4–C(l) 3.01", "Cl4–O(l) 3.07"], "structure_Å": "Si1 0.00 0.00 1.94; H2 1.01 -0.57 2.87; H3 -0.28 1.44 2.21; Cl4 -1.83 -0.93 2.37; Si(s) 0.31 -0.38 -0.38; O(l) 2.14 1.79 1.36; C(l) -1.44 -3.88 1.89; O(l) -4.30 -2.63 1.72"}, "doubts": ["Some of these results are doubtful; see the notes after them."], "notes_on_the_results": {"doubts": ["SiH2Cl*, with the layer, moves an atom of the slab by about 1.68 Å, so it doesn't simply lie on the face as that was cut.", "In rev-vdW-DF2 3 of 5 starts of SiH2Cl* didn't stay as they were. The lowest of those moved an atom of the surface by 2.6 Å, 0.61 eV below the given state, which may be short-lived.", "In rev-vdW-DF2 1 of 5 starts of SiH2Cl* on the clean face didn't stay as they were. The lowest of those became SiHCl* + H*, 0.42 eV below the given state, which may be short-lived."]}, "run_times": ["a search for a fragment's layers with the learned potential PET-MAD (128 atoms): 5,764 s on 16 vCPUs (AMD EPYC).", "anneals by molecular dynamics, and relaxations with a learned potential, and not DFT (108 atoms): 107 s on one shared H100.", "relaxations with a learned potential, and not DFT, 2 runs (108 to 112 atoms): 2 s each on one shared H100.", "rev-vdW-DF2 relaxation of a slab in our DFT code, 10 runs (108 to 112 atoms): 103 to 476 s each on 16 vCPUs (AMD EPYC, Intel Xeon).", "rev-vdW-DF2 single point on a slab in our DFT code, with a search for lower electronic states, 5 runs (108 to 112 atoms): 59 to 493 s each on 16 vCPUs (AMD EPYC, Intel Xeon).", "a search for a fragment's poses with the learned potential PET-MAD (88 atoms): 205 s on 16 vCPUs (AMD EPYC).", "a search for a fragment's poses among spectators with the learned potential PET-MAD (112 atoms): 1,039 s on 16 vCPUs (AMD EPYC).", "r²SCAN+rVV10 single point on a slab in our DFT code, with a search for lower electronic states, 3 runs (108 to 112 atoms): 187 to 299 s each on 16 vCPUs (AMD EPYC, Intel Xeon).", "optB88-vdW single point on a slab in our DFT code, with a search for lower electronic states, 3 runs (108 to 112 atoms): 49 to 57 s each on 16 vCPUs (AMD EPYC).", "RPBE single point on a slab in our DFT code, with a search for lower electronic states, 3 runs (108 to 112 atoms): 40 to 57 s each on 16 vCPUs (AMD EPYC, Intel Xeon).", "rev-vdW-DF2 force constants of an adsorbate by finite differences in our DFT code (112 atoms): 1,636 s on 16 vCPUs (Intel Xeon)."]}